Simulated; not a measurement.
{"formula": "Na3Sc3ZrS8", "space_group": "R-3m", "property": "spin–orbit splittings at the band edges", "method": {"name": "r²SCAN with spin–orbit coupling", "program": "dft", "known_error": "In our tests on 11 semiconductors with no atom heavier than tellurium, r²SCAN's split-off energies were typically 5% under the measured ones (in Carrier and Wei, arXiv:cond-mat/0403409), while its gaps are usually too narrow, and its spin splittings have had only one test against measurement (Sakano et al., arXiv:1205.3005)."}, "notes": ["The bands, and so the gap, were made self-consistent with spin–orbit coupling, with no atom moved.", "The crystal has an inversion, which with time reversal keeps every level twofold, so no band's spins are split.", "The remaining notes are on the crystal's structure and ground state.", "The gap in r²SCAN is typically 20 to 30% too narrow, by our tests."], "values": {"r²SCAN_gap_without_the_coupling_eV": 1.8, "r²SCAN_gap_with_the_coupling_eV": 1.76, "valence_top_at": "Γ", "conduction_bottom_at": "Γ", "valence_spin_splitting_meV": 0, "valence_spin_splitting_coefficient_α_eV_Å": 0, "conduction_spin_splitting_meV": 0, "conduction_spin_splitting_coefficient_α_eV_Å": 0}, "structure": {"cell": {"a": 7.475, "c": 19.931}, "sites": [["Na", "9d", 0.5, 0, 0.5], ["Sc", "9e", 0.5, 0, 0], ["Zr", "3a", 0, 0, 0], ["S", "6c", 0, 0, 0.2613], ["S", "18h", 0.1658, 0.8342, 0.0716]], "relaxed_in": "r²SCAN", "starting_structure": "a calculated one from the Alexandria database"}, "ground_state": {"method": "r²SCAN", "program": "dft", "energy_above_hull_meV_per_atom": 0, "magnetic_order": "none"}, "notes_on_the_results": {"notes": ["Without the coupling, the conduction edge at Γ has three levels within 74 meV. With it, the second pair of levels there lies 73 meV higher than the first, and the third 82 meV higher. The closest fit to one threefold level has a split-off energy of 15 meV. That doesn't count as a value, since unrelated levels can fit so small an energy by chance.", "Without the coupling, the valence edge isn't a threefold level that lies clear of the other bands, so it gets no split-off energy."]}, "run_times": {"this_property": ["r²SCAN+SOC single point with band energies (15 atoms, 3×3×3 k-mesh, with a search for the band edges over many further k-points): 10 s on 16 vCPUs (Intel Xeon)."]}}